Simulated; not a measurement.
{"formula": "CoTa2S6", "space_group": "C2/m", "property": "effective masses", "method": {"name": "r²SCAN+rVV10 without spin–orbit coupling or phonons, as the bare bands' conductivity masses, averaged over each edge's carriers at 300 K", "program": "The DFT code and BoltzTraP2 26.3.1", "known_error": "We have no test on magnets, whose masses depend strongly on the functional."}, "notes": ["A carrier's mass is the harmonic mean over directions.", "The distance to the next band is the least at one k-point, among the states within 0.1 eV of the edge.", "The masses are averaged over magnetic domains.", "The moments are held in their order, which a real crystal may have lost at 300 K. Another order, even of nearly the same energy, can halve or double a heavy mass.", "Values are capped at 50 mₑ. A heavier mass is only rough, and the interpolation's noise can make it far too light.", "The magnetic cell is 4 times as large as the crystal's primitive cell. That folds the bands, so the next band can be the same one, brought from another wavevector.", "The remaining notes are on the crystal's structure and ground state.", "r²SCAN's large moments can open a gap in a chalcogenide or pnictide of Fe, Co or Ni that is really a metal, as FeSe is, though a real gap may also be over twice as wide.", "r²SCAN+rVV10 can choose the wrong magnetic order, or give one to a crystal that really has none."], "caution": "Some of these results are doubtful; see the notes after them.", "values": {"electron_mass_mₑ": 1.5, "electron_masses_by_direction_mₑ": {"along b": 0.75, "at 15° from [101]": 1.8, "at 3° from [10−1]": 13}, "electron_mass_within_layers_mₑ": 1.1, "electron_density_of_states_mass_mₑ": 2.6, "effective_density_of_conduction_states_at_300_K_per_cm3": 1e+20, "distance_to_the_next_conduction_band_of_its_spin_eV": 0.25, "hole_mass_mₑ": 0.57, "hole_masses_by_direction_mₑ": {"along b": 0.2, "at 11° from the normal to the ab plane": 3.7, "at 11° from a": "over 50"}, "hole_mass_within_layers_mₑ": 0.38, "hole_density_of_states_mass_mₑ": 4.0, "effective_density_of_valence_states_at_300_K_per_cm3": 2e+20, "distance_to_the_next_valence_band_of_its_spin_eV": 0.16}, "structure": {"cell": {"a": 11.974, "b": 3.266, "c": 9.921, "beta": 117.67}, "sites": [["Co", "2a", 0, 0, 0], ["Ta", "4i", 0.3153, 0, 0.7083], ["S", "4i", 0.0089, 0, 0.2273], ["S", "4i", 0.2072, 0, 0.1182], ["S", "4i", 0.3423, 0, 0.4627]], "relaxed_in": "r²SCAN+rVV10", "starting_structure": "a calculated one from the Alexandria database"}, "ground_state": {"method": "r²SCAN+rVV10", "program": "dft", "energy_above_hull_meV_per_atom": 48, "magnetic_order": "antiferromagnetic", "kind_of_order_is_decided_in_this_method": false}, "notes_on_the_results": {"notes": ["Holes: 0.20 mₑ along b, 3.73 at 11° from the normal to the ab plane and 110 at 11° from a, with a harmonic mean of 0.57. Within the layers the mass runs from 0.20 mₑ along b to 3.73 at 9° from the normal to the ab plane, with a harmonic mean of 0.38. Their density-of-states mass, with all bands and valleys, is 4.00 mₑ. At the edge's own wavevector, the next band of its spin lies 0.37 eV lower. Among the states within 0.1 eV of the edge, that vertical distance falls to about 0.16 eV.", "The gap of these bands, 0.15 eV, is well under HSE06's, 0.44, but HSE06 can overstate the gaps of such compounds, so either may be the nearer.", "The real crystal may be a metal, without these band edges.", "The remaining notes are on the crystal's structure and ground state.", "In its magnetic order, a distortion strains the crystal by up to 1.8% and shifts atoms by up to 0.10 Å, which is averaged out in the structure that is given.", "The ground state's band edges weren't searched for again with spin–orbit coupling, so its gap with that may be too wide."]}, "run_times": {"this_property": ["r²SCAN+rVV10 single point with band energies, 9 runs (36 atoms, 200 k-points, spin-polarised): from 2.0 min (bands at 1 k-point) to 5.5 min (bands at 160 k-points) on 16 vCPUs (AMD EPYC), summing to 36 min.", "BoltzTraP2, band interpolation and Boltzmann transport (36 atoms, 12 bands, 733 irreducible k-points): 25 s on 4 vCPUs (AMD EPYC).", "Together these used 9.6 vCPU-hours."]}}